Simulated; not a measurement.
{"formula": "La3Co4Si4", "space_group": "Immm", "property": "magnetic ground state among collinear orders", "method": {"name": "r²SCAN", "program": "dft", "known_error": "On metals of V to Ni other than oxides and halides in our tests, it told rightly whether a magnet has a net moment or is an antiferromagnet in 82 of 96, made strong magnets' net moments 14% too large on average, and gave moments to 13 of 22 that have no magnetic order. Its competing phases and elements may have used any of our builds. Put on one zero, their energies agreed within 0.13 meV per atom in nine of ten, but about one magnetic run in fifty ended in another state."}, "notes": ["The moments are spins alone, and a site's is that within a sphere whose radius is about 0.4 of its atom's shortest bond.", "A label such as Co1 counts that element's sites, in the structure's order.", "r²SCAN puts the magnetic metals Cr, Fe and Co too low in energy beside many of their compounds, so one that has been made can seem unstable, most of all where that element is among its competing phases.", "Plain r²SCAN's moments in the antiferromagnetic metals that we tested were about right where the measured ones are large, but 1 to 2 μB too high where those are about 2 μB or less. Plain r²SCAN also gives moments, small or large, to many metals that have no magnetic order."], "caution": "Some of these results are doubtful; see the notes after them.", "values": {"magnetic_order": "antiferromagnetic", "kind_of_order_is_decided_in_this_method": true, "net_moment_μB_per_formula_unit": 0.0, "site_moments_μB": {"Co1": [0.81, -0.81], "Co2": [1.15, -1.15]}, "list_of_orders": [{"order": "the ground state's order (spins opposed in none of the Co1–Co1 pairs at 2.94 Å, all of the Co1–Co2 pairs at 4.04 Å, all at 4.06 Å and all of the Co2–Co2 pairs at 4.74 Å)", "energy_meV_per_magnetic_atom": -10.1}, {"order": "spins opposed in none of the Co1–Co1 pairs at 2.94 Å, half of the Co1–Co2 pairs at 4.04 Å, half at 4.06 Å and all of the Co2–Co2 pairs at 4.74 Å", "energy_meV_per_magnetic_atom": -1.6}, {"order": "spins opposed in none of the Co1–Co1 pairs at 2.94 Å, all of the Co1–Co2 pairs at 4.04 Å, all at 4.06 Å and none of the Co2–Co2 pairs at 4.74 Å", "energy_meV_per_magnetic_atom": 0}, {"order": "spins opposed in all of the Co1–Co1 pairs at 2.94 Å, all of the Co1–Co2 pairs at 4.04 Å, none at 4.06 Å and all of the Co2–Co2 pairs at 4.74 Å", "energy_meV_per_magnetic_atom": 38}]}, "structure": {"cell": {"a": 4.097, "b": 4.202, "c": 23.415}, "sites": [["La", "2a", 0, 0, 0], ["La", "4j", 0.5, 0, 0.1508], ["Co", "4i", 0, 0, 0.2486], ["Co", "4j", 0.5, 0, 0.399], ["Si", "4i", 0, 0, 0.4475], ["Si", "4j", 0.5, 0, 0.2961]], "relaxed_in": "r²SCAN", "starting_structure": "a calculated one from the Alexandria database"}, "ground_state": {"method": "r²SCAN", "program": "dft", "energy_above_hull_meV_per_atom": 103}, "notes_on_the_results": {"notes": ["By their coarse meshes of k-points, the list's energies can be several meV off.", "Another structure of this formula, one from Alexandria in space group I-43m, lies 58 meV per atom below the crystal.", "Spins are parallel out to 2.94 Å, and opposed in all of the Co1–Co2 pairs at 4.04 Å and in all at 4.07 Å. The spins form alternating (001) layers, 3.5 to 4.7 Å apart.", "This is the lowest state found from 21 collinear starts. The list's distances and energies, per Co, are from rougher runs with fewer k-points, on the structure relaxed from parallel spins. With the two compared states relaxed and with the full k-points, this state lies 10.4 meV per Co below the state that parallel spins led to. Some spins of a parallel start turned over by themselves, so there is no relaxed parallel state to compare with. One of the rougher runs did end with its spins parallel (0.8 μB on Co), at +25 on the list's scale. The list leaves out further states, from +10.7 up."]}}